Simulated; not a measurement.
{"formula": "K3IO5", "space_group": "P4/nmm", "property": "infrared spectrum", "method": {"name": "r²SCAN, from the harmonic vibrations at Γ and the Born charges", "program": "dft", "known_error": "In our tests of r²SCAN on 200 measured infrared and Raman lines of 41 crystals, half of the frequencies were within 1.6% and nine in ten within 7%, soft ones worst, but no intensity was compared with a measurement."}, "notes": ["By symmetry, the optical modes are 5A1g + 3B1g + 2B2g + 8Eg, seen in Raman spectra alone; 6A2u + 7Eu, seen in infrared spectra alone; and A1u + A2g + 2B1u + B2u, seen in neither.", "Only a few kinds of bond are examined in naming a mode's motion, so it may also stretch others.", "The lines are at their harmonic, transverse frequencies, and a negative one is imaginary. Stability away from Γ wasn't calculated. Intensities are areas, averaged over directions and for a mole of the formula as it's written. A relative one has the largest as 100, and is null where symmetry forbids the line. Brackets give the direction of the field that is absorbed. Only the main shares of the kinetic energy are given.", "The values leave out spin–orbit coupling.", "The remaining notes are on the crystal's structure and ground state.", "The gap in r²SCAN is typically 20 to 30% too narrow, by our tests."], "values": {"infrared_active_lines": 13, "strongest_line_cm-1": null, "as_calculated_for_the_unstable_structure": {"strongest_line_cm-1": 708, "its_intensity_km_per_mol": 1158, "total_intensity_km_per_mol": 2786, "highest_polar_longitudinal_frequency_cm-1": 845, "lines": [{"frequency_cm-1": -71, "symmetry": "B1u", "relative_intensity": null, "raman_active": false, "kinetic_energy": "O 100%", "motion": "bends IO₅ groups"}, {"frequency_cm-1": 44, "symmetry": "Eg", "relative_intensity": null, "raman_active": true, "kinetic_energy": "O 85%, K 15%", "motion": "turns IO₅ groups"}, {"frequency_cm-1": 52, "symmetry": "B2g", "relative_intensity": null, "raman_active": true, "kinetic_energy": "O 100%", "motion": "bends IO₅ groups"}, {"frequency_cm-1": 56, "symmetry": "Eu (⊥ c)", "relative_intensity": 3, "raman_active": false, "kinetic_energy": "O 93%", "motion": "turns IO₅ groups"}, {"frequency_cm-1": 60, "symmetry": "B1g", "relative_intensity": null, "raman_active": true, "kinetic_energy": "K 100%"}, {"frequency_cm-1": 64, "symmetry": "Eg", "relative_intensity": null, "raman_active": true, "kinetic_energy": "I 52%, O 33%, K 15%", "motion": "shifts IO₅ groups"}, {"frequency_cm-1": 77, "symmetry": "Eu (⊥ c)", "relative_intensity": 6, "raman_active": false, "kinetic_energy": "K 87%"}, {"frequency_cm-1": 78, "symmetry": "A2u (∥ c)", "relative_intensity": 9, "raman_active": false, "kinetic_energy": "K 80%"}, {"frequency_cm-1": 87, "symmetry": "Eg", "relative_intensity": null, "raman_active": true, "kinetic_energy": "K 87%"}, {"frequency_cm-1": 99, "symmetry": "A2g", "relative_intensity": null, "raman_active": false, "kinetic_energy": "O 100%", "motion": "turns IO₅ groups"}, {"frequency_cm-1": 101, "symmetry": "A1g", "relative_intensity": null, "raman_active": true, "kinetic_energy": "I 56%, K 22%, O 22%", "motion": "shifts IO₅ groups"}, {"frequency_cm-1": 105, "symmetry": "A1u", "relative_intensity": null, "raman_active": false, "kinetic_energy": "O 100%", "motion": "turns IO₅ groups"}, {"frequency_cm-1": 136, "symmetry": "Eg", "relative_intensity": null, "raman_active": true, "kinetic_energy": "K 94%"}, {"frequency_cm-1": 137, "symmetry": "B1g", "relative_intensity": null, "raman_active": true, "kinetic_energy": "K 100%"}, {"frequency_cm-1": 144, "symmetry": "A2u (∥ c)", "relative_intensity": 2, "raman_active": false, "kinetic_energy": "K 95%"}, {"frequency_cm-1": 149, "symmetry": "Eu (⊥ c)", "relative_intensity": 10, "raman_active": false, "kinetic_energy": "K 83%"}, {"frequency_cm-1": 149, "symmetry": "A1g", "relative_intensity": null, "raman_active": true, "kinetic_energy": "K 75%"}, {"frequency_cm-1": 168, "symmetry": "Eu (⊥ c)", "relative_intensity": 14, "raman_active": false, "kinetic_energy": "K 87%"}, {"frequency_cm-1": 168, "symmetry": "A2u (∥ c)", "relative_intensity": 7, "raman_active": false, "kinetic_energy": "K 87%"}, {"frequency_cm-1": 183, "symmetry": "Eg", "relative_intensity": null, "raman_active": true, "kinetic_energy": "K 85%"}, {"frequency_cm-1": 302, "symmetry": "Eu (⊥ c)", "relative_intensity": 0, "raman_active": false, "kinetic_energy": "O 97%", "motion": "bends IO₅ groups"}, {"frequency_cm-1": 319, "symmetry": "Eg", "relative_intensity": null, "raman_active": true, "kinetic_energy": "O 97%", "motion": "bends IO₅ groups"}, {"frequency_cm-1": 340, "symmetry": "A2u (∥ c)", "relative_intensity": 14, "raman_active": false, "kinetic_energy": "O 67%, I 30%", "motion": "bends IO₅ groups"}, {"frequency_cm-1": 369, "symmetry": "A1g", "relative_intensity": null, "raman_active": true, "kinetic_energy": "O 78%, I 20%", "motion": "bends IO₅ groups"}, {"frequency_cm-1": 412, "symmetry": "Eu (⊥ c)", "relative_intensity": 43, "raman_active": false, "kinetic_energy": "O 76%, I 23%", "motion": "bends IO₅ groups"}, {"frequency_cm-1": 419, "symmetry": "Eg", "relative_intensity": null, "raman_active": true, "kinetic_energy": "O 76%, I 22%", "motion": "bends IO₅ groups"}, {"frequency_cm-1": 476, "symmetry": "B1g", "relative_intensity": null, "raman_active": true, "kinetic_energy": "O 100%", "motion": "bends IO₅ groups"}, {"frequency_cm-1": 485, "symmetry": "B2u", "relative_intensity": null, "raman_active": false, "kinetic_energy": "O 100%", "motion": "bends IO₅ groups"}, {"frequency_cm-1": 656, "symmetry": "B1u", "relative_intensity": null, "raman_active": false, "kinetic_energy": "O 100%", "motion": "stretches I–O antisymmetrically"}, {"frequency_cm-1": 666, "symmetry": "B2g", "relative_intensity": null, "raman_active": true, "kinetic_energy": "O 100%", "motion": "stretches I–O antisymmetrically"}, {"frequency_cm-1": 708, "symmetry": "Eu (⊥ c)", "relative_intensity": 100, "raman_active": false, "kinetic_energy": "O 85%, I 15%", "motion": "stretches I–O antisymmetrically"}, {"frequency_cm-1": 717, "symmetry": "Eg", "relative_intensity": null, "raman_active": true, "kinetic_energy": "O 84%, I 16%", "motion": "stretches I–O antisymmetrically"}, {"frequency_cm-1": 734, "symmetry": "A1g", "relative_intensity": null, "raman_active": true, "kinetic_energy": "O 98%", "motion": "stretches I–O"}, {"frequency_cm-1": 735, "symmetry": "A2u (∥ c)", "relative_intensity": 5, "raman_active": false, "kinetic_energy": "O 99%", "motion": "stretches I–O"}, {"frequency_cm-1": 809, "symmetry": "A1g", "relative_intensity": null, "raman_active": true, "kinetic_energy": "O 89%", "motion": "stretches I–O antisymmetrically"}, {"frequency_cm-1": 816, "symmetry": "A2u (∥ c)", "relative_intensity": 28, "raman_active": false, "kinetic_energy": "O 89%", "motion": "stretches I–O antisymmetrically"}]}}, "structure": {"origin_choice": 2, "cell": {"a": 6.233, "c": 8.121}, "sites": [["K", "2a", 0.75, 0.25, 0], ["K", "2b", 0.75, 0.25, 0.5], ["K", "2c", 0.25, 0.25, 0.2101], ["I", "2c", 0.25, 0.25, 0.7413], ["O", "2c", 0.25, 0.25, 0.5196], ["O", "8j", 0.0444, 0.0444, 0.7874]], "relaxed_in": "r²SCAN", "starting_structure": "a calculated one from the Materials Project"}, "ground_state": {"method": "r²SCAN", "program": "dft", "energy_above_hull_meV_per_atom": 18, "magnetic_order": "none"}, "notes_on_the_results": {"notes": ["No line or strength counts as a value, since the structure is unstable.", "The Born charges, as means over directions and each element's atoms, are 1.23 for K, 3.61 for I and −1.46 for O. A line's dipole needn't follow from the mean Born charges, since their principal values run from 2.80 to 4.02 for I and from −2.13 to −1.04 for O.", "An imaginary frequency means that in r²SCAN the crystal would distort along that vibration. Moving the atoms along the vibration at 71i cm⁻¹ would lower the space group to P-42_1m.", "The remaining notes are on the crystal's structure and ground state.", "The crystal's relaxation began in space group P4/ncc with 36 atoms in the primitive cell, and ended within 0.03 Å of the higher symmetry of space group P4/nmm.", "The crystal lies 18 meV per atom above another structure of this formula, one built by analogy in space group P3_121."]}, "run_times": {"this_property": ["r²SCAN DFPT Γ-point phonons, permittivity and Born charges with their ground state (18 atoms, 54 k-points, further k-points of its own for the field's response): 36 s on 16 vCPUs (AMD EPYC)."]}}